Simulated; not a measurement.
{"formula": "Ca(OH)2", "space_group": "P-3m1", "property": "the optical frequencies, with the atoms that move in each", "method": {"name": "lattice dynamics at Γ, starting from the crystal as relaxed in PBE+D3", "program": "our DFT code", "run_in": "PBE+D3", "as_run": ["Our DFT code calculated the vibrations at Γ by perturbation theory in PBE+D3, for the relaxed crystal."], "in_general": "The harmonic frequencies at the zone centre of the primitive cell are calculated in the ground state's own method and magnetic order, for a metal or an insulator. They leave out the longitudinal shift, anharmonicity and the rest of the zone, so they can't show that a crystal is stable. Against 15 or more crystals' measurements, r²SCAN's and HSE06's highest frequency was typically 2 or 3% off, more if soft. Our DFT code gives the force constants, or VASP the forces on displaced atoms, from which our own scripts take them. The scripts impose the crystal's symmetry and the acoustic sum rule, and find the modes."}, "notes": ["Our DFT code calculated the vibrations at Γ by perturbation theory in PBE+D3, for the relaxed crystal."], "structure": {"cell": {"a": 3.587, "c": 4.774}, "sites": [["Ca", "1a", 0, 0, 0], ["O", "2d", "1/3", "2/3", 0.2396], ["H", "2d", "1/3", "2/3", 0.443]], "relaxed_in": "PBE+D3", "starting_structure": "a measured one from the Crystallography Open Database"}, "values": {"lowest_optical_vibration_at_Γ_in_cm⁻¹": 249, "highest_vibration_at_Γ_without_the_longitudinal_shift_in_cm⁻¹": 3696}, "notes_on_the_results": {"notes": ["Optical vibrations at Γ in cm⁻¹, each with the element that has the largest share of its kinetic energy: 249 (×2, 99% O), 270 (×2, 56% O), 335 (×2, 91% H), 340 (51% O), 371 (94% O), 706 (×2, 99% H), 3673 (94% H), 3696 (94% H). In a polar crystal these are the transverse frequencies.", "Each element's frequency in cm⁻¹, if one of its atoms moved in every primitive cell, all in step, with the other atoms held, as a root mean square over sites and directions: Ca 206, O 575 and H 2113. That leaves out the forces between an atom and its own copies, the nearest 3.6 Å away, so an atom that moved alone could be far faster. The root mean square of all the frequencies at Γ, with the three acoustic ones as zero, is 1388 cm⁻¹."]}, "run_times": {"this_calculation": ["Our DFT code, PBE+D3 DFPT Γ-point phonons with their ground state (5 atoms, 240 k-points): 15 s on 4 vCPUs (Intel Xeon)."]}}